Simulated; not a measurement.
{"material": "amorphous In₈₀Sn₂₀ oxide", "nominal_atomic_percent": {"In": 30.77, "O": 61.54, "Sn": 7.69}, "how_its_cells_were_made": "The learned potential PET-MAD-S 1.6 cooled 6 melts of about 98 atoms (starting temperature 3300 to 4200 K) at 72 to 240 K/ps, with its pressure corrected to DFT's, to 45% of their starting temperature, and then to 300 K in a few ps. VASP, in r²SCAN+rVV10 without spin, then relaxed each glass's atoms and volume at 0 K. Springs kept the hot anions from pairing. So fast a quench leaves more disorder than a real glass has, and the composition may really crystallise or unmix.", "cell": "Number 1 of 6. One cell's values scatter about the glass's.", "atoms_in_the_cell": {"In": 30, "O": 61, "Sn": 8}, "structure": {"method": "A learned potential's quench, last relaxed in r²SCAN+rVV10 by our DFT code.", "cubic_cell_side_angstrom": 10.917, "positions_angstrom": {"In": [[10.49, 3.27, 0.84], [6.59, 7.8, 2.38], [10.49, 9.81, 7.47], [3.64, 8.61, 7.27], [9.86, 9.42, 2.54], [9.86, 3.98, 5.2], [5.45, 0.6, 1.81], [7.49, 6.24, 10.74], [5.71, 2.82, 4.95], [9.18, 7.1, 5.64], [10.7, 0.97, 4.92], [5.06, 4.9, 1.87], [7.62, 10.19, 10.16], [2.48, 7.06, 1.92], [7.4, 10.44, 4.97], [5.61, 0.55, 7.5], [2.98, 3.4, 0.09], [1.35, 8.45, 4.46], [5.07, 8.29, 10.49], [1.98, 0.46, 2.46], [6.89, 2.75, 10.42], [2.9, 0.67, 5.82], [9.99, 4.76, 8.42], [8.63, 1.66, 7.38], [3.62, 3.6, 7.99], [2.25, 3.67, 3.3], [0.81, 2.1, 8.14], [3.05, 10.7, 9.84], [4.72, 6.0, 5.21], [10.81, 0.19, 10.61]], "O": [[8.5, 3.75, 7.21], [2.92, 4.98, 1.72], [8.97, 5.57, 4.21], [10.54, 5.62, 6.5], [6.13, 9.57, 8.65], [10.21, 1.25, 1.38], [3.2, 5.03, 9.69], [7.73, 8.58, 5.93], [0.05, 4.76, 2.08], [0.61, 9.39, 9.25], [9.22, 10.89, 6.17], [6.17, 6.7, 9.19], [3.68, 10.67, 7.86], [4.29, 2.06, 6.46], [8.11, 6.37, 7.4], [0.99, 4.32, 4.7], [7.18, 1.15, 8.94], [8.8, 8.76, 8.89], [8.62, 10.85, 3.36], [1.35, 7.37, 0.18], [2.48, 6.66, 4.65], [10.82, 3.32, 9.74], [10.07, 0.77, 8.79], [4.74, 10.43, 0.11], [1.84, 2.48, 1.57], [2.81, 8.91, 2.82], [2.16, 7.07, 7.42], [6.12, 9.79, 2.94], [6.96, 5.76, 1.78], [5.39, 10.24, 5.63], [7.01, 8.41, 0.34], [0.5, 10.33, 3.61], [5.06, 3.09, 0.67], [5.62, 3.5, 8.66], [5.2, 7.49, 3.92], [3.92, 0.42, 3.26], [4.45, 4.12, 3.76], [3.55, 4.84, 6.37], [8.33, 3.25, 1.06], [1.5, 4.05, 7.69], [7.29, 0.78, 0.72], [0.31, 7.59, 2.75], [10.45, 2.42, 6.47], [6.26, 4.66, 5.86], [1.75, 10.75, 0.49], [6.5, 1.92, 3.18], [6.96, 1.44, 6.06], [2.92, 9.48, 5.45], [2.71, 2.0, 9.36], [9.41, 6.65, 0.48], [1.79, 1.68, 4.29], [9.65, 9.53, 0.46], [1.11, 0.36, 6.83], [7.96, 4.55, 9.6], [3.34, 8.35, 9.4], [0.05, 6.46, 9.07], [9.53, 2.43, 3.85], [5.22, 7.4, 6.8], [8.59, 7.86, 3.06], [4.58, 7.06, 1.2], [10.75, 8.44, 5.88]], "Sn": [[10.39, 7.99, 10.23], [8.37, 1.69, 2.37], [2.09, 6.65, 9.37], [9.73, 6.23, 2.47], [6.96, 8.01, 7.7], [4.42, 9.4, 4.0], [1.66, 5.49, 6.17], [6.87, 4.8, 7.79]]}}, "density": {"method": "The volume that VASP's r²SCAN+rVV10 gave after the learned potential's quench.", "known_error": "It was 4% from the measured density (root mean square) in 45 oxide glasses and dense films.", "g_per_cm3": 6.85}, "thermal_conductivity": {"method": "Calculated by the harmonic theory of Allen and Feldman, in r²SCAN+rVV10 without spin, by our plane-wave PAW DFT code. That relaxed the cell's atoms again at its volume, to 0.003 eV/Å, and found its force constants by perturbation theory, at 500 eV and Γ. They were interpolated to 4×4×4 wavevectors, with the long-ranged forces of the Born charges. A mode's diffusivity sums its couplings to the others by the heat flux, and we gave that sum's delta function a Gaussian's standard deviation of 1 meV, which is four spacings of the lower half of the modes. The modes have Bose–Einstein statistics, and the structure is frozen at every temperature. Anharmonicity, the long free paths of sound waves, any electrons' heat and a film's interfaces are left out.", "known_error": "It usually reads low, and it failed its check on films. For about 55 bulk oxide glasses at room temperature, it gave a median 0.8 of the measured value, and 0.65 to 1.1 for eight in ten. About a quarter of those were measured as diffusivities, which we multiplied by our own heat capacities. For 19 oxide and nitride films the median was 0.8 too, but that range was 0.5 to 1.6, and it predicted the changes between one laboratory's films no better than assuming none. In–Zn and In–Ga–Zn oxides read 0.45 to 0.75, and no oxide of Hf or Zr could be checked. Other temperatures are nearly unchecked, and the cold values can be much lower still, as Si₃N₄'s was at 100 K.", "at_300_k_w_per_m_k": 0.788, "along_x_y_and_z_at_300_k_w_per_m_k": [0.789, 0.764, 0.809], "by_temperature_w_per_m_k": {"100 K": 0.44, "150 K": 0.578, "200 K": 0.675, "250 K": 0.742, "300 K": 0.788, "400 K": 0.843, "500 K": 0.873, "600 K": 0.891}}, "dielectric_response": {"method": "Perturbation theory in r²SCAN+rVV10 by our DFT code, on a shifted 2×2×2 mesh, with the ions' part from the harmonic modes at Γ. One soft mode can dominate that part in a cell.", "known_error": "These weren't themselves checked against measurements. In 356 oxide cells both constants were a median 2% above those of a method in VASP, whose static constant erred by about 25% against measured oxides. That one was 1.6 to 1.8 times too high for five of nine films with much La or Zr, and only 0.4 to 0.6 of the four highest measured constants, those of Nb₂O₅, SrTa₂O₆, LaLuO₃ and a bismuth borate.", "electronic_dielectric_constant": 4.53, "static_dielectric_constant": 16.0, "mean_born_charges_e": {"In": 3.3, "O": -2.15, "Sn": 4.0}}, "notes_on_the_results": {"remarks": ["2 of the 6 melts showed Bragg peaks at first, and ended amorphous only when cooled again, faster."]}, "run_times": ["r²SCAN+rVV10 relaxation, perturbation theory with a field and Allen–Feldman sums in our DFT code (99 atoms): 800 s on 16 vCPUs (AMD EPYC)."]}